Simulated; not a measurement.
{"formula": "CaY2Cu2Al7", "space_group": "R-3m", "property": "Bader charges", "method": {"name": "r²SCAN, with Bader's analysis of the density", "program": "our DFT code", "known_error": "In our tests on over 100 crystals, our DFT code's and VASP's mean charges of an element differed by 0.01 e in the median, and by about 0.3 e at most, in perchlorates, where our DFT code's match a calculation with all the electrons."}, "notes": ["Sites are numbered by element in the order of the structure's list, and are given only where an element's atoms differ by 0.05 e or more.", "A Bader charge is not an oxidation state: in a salt it's usually smaller, and in an alloy it also counts how the atoms share the space.", "Our own script averages the atoms' charges, and gives any maximum of the density on a bond between two like atoms of a non-metal or metalloid to those atoms.", "Electrons between the atoms, as in an electride, count as an atom's unless the density has a maximum there."], "structure": {"cell": {"a": 5.516, "c": 25.357}, "sites": [["Ca", "3a", 0, 0, 0], ["Y", "6c", 0, 0, 0.1424], ["Cu", "6c", 0, 0, 0.3352], ["Al", "3b", 0, 0, 0.5], ["Al", "18h", 0.1637, 0.8363, 0.2549]], "relaxed_in": "r²SCAN", "starting_structure": "a calculated one from the Open Quantum Materials Database"}, "values": {"mean_charges_e": {"Ca": 1.36, "Y": 1.4, "Cu": -1.73, "Al": -0.1}, "charges_of_unlike_sites_e": {"Al1": -0.39, "Al2": -0.05}, "mean_basin_volumes_Å3": {"Ca": 14.0, "Y": 17.0, "Cu": 22.7, "Al": 18.5}}, "ground_state": {"method": "r²SCAN", "program": "our DFT code", "energy_above_hull_meV_per_atom": 0, "magnetic_order": "none"}, "run_times": {"this_property": ["Our DFT code, r²SCAN single point with Bader charges (12 atoms, 500 k-points): 48 s on 4 vCPUs (AMD EPYC)."]}}